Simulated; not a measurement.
{"formula": "C6H8CdCl2N2", "space_group": "P2_1/m", "property": "electric field gradients and quadrupole couplings", "method": {"name": "r²SCAN+rVV10", "program": "dft", "known_error": "In our tests on 74 crystals, 83 quadrupole couplings of various elements lay typically 10% from the measured ones, and within 25% four times in five, though small ones can be far off."}, "notes": ["The gradients are for atoms at rest. Vzz is the tensor's principal value of largest size. A coupling is the size of eQVzz/h, for the isotope's tabulated quadrupole moment Q (Stone, IAEA, INDC(NDS)-0833, 2021). A site's number counts its element's sites in the structure's order.", "Our tests had no ²H, and no ¹⁴N in a molecule. Where water or a CH₃, NH₃ or NH₄ group turns, a measured coupling is an average, and can be far smaller.", "The remaining notes are on the crystal's structure and ground state.", "The gap in r²SCAN+rVV10 is typically 20 to 30% too narrow, by our tests."], "caution": "Some of these results are doubtful; see the notes after them.", "values": {"sites": {"N": {"Vzz_1e21_V_per_m2": -6.59, "asymmetry": 0.36, "isotope": "14N", "quadrupole_coupling_size_MHz": 3.26, "highest_NQR_line_MHz": 2.74}, "H1": {"Vzz_1e21_V_per_m2": 2.86, "asymmetry": 0.05, "isotope": "2H", "quadrupole_coupling_size_MHz": 0.198, "highest_NQR_line_MHz": 0.151}, "H2": {"Vzz_1e21_V_per_m2": 2.89, "asymmetry": 0.09, "isotope": "2H", "quadrupole_coupling_size_MHz": 0.2, "highest_NQR_line_MHz": 0.154}, "H3": {"Vzz_1e21_V_per_m2": 3.57, "asymmetry": 0.12, "isotope": "2H", "quadrupole_coupling_size_MHz": 0.247, "highest_NQR_line_MHz": 0.192}, "H4": {"Vzz_1e21_V_per_m2": 3.26, "asymmetry": 0.15, "isotope": "2H", "quadrupole_coupling_size_MHz": 0.225, "highest_NQR_line_MHz": 0.177}, "Cd": {"Vzz_1e21_V_per_m2": -4.99, "asymmetry": 0.93}, "C1": {"Vzz_1e21_V_per_m2": 2.77, "asymmetry": 0.08}, "C2": {"Vzz_1e21_V_per_m2": 2.23, "asymmetry": 0.37}, "C3": {"Vzz_1e21_V_per_m2": -2.5, "asymmetry": 0.35}, "Cl1": {"Vzz_1e21_V_per_m2": -6.59, "asymmetry": 0.41, "Vzz_axis": "at 88° to its shortest bond (to Cd)", "isotope": "35Cl", "quadrupole_coupling_size_MHz": 13.0, "highest_NQR_line_MHz": 6.69}, "Cl2": {"Vzz_1e21_V_per_m2": -7.52, "asymmetry": 0.08, "Vzz_axis": "at 86° to the line to its nearest atom, an H", "isotope": "35Cl", "quadrupole_coupling_size_MHz": 14.9, "highest_NQR_line_MHz": 7.44}}}, "structure": {"cell": {"a": 6.062, "b": 7.517, "c": 9.954, "beta": 107.63}, "sites": [["N", "4f", 0.3421, 0.0587, 0.1892], ["H", "4f", 0.1741, 0.0848, 0.6068], ["H", "4f", 0.2546, 0.5779, 0.4105], ["H", "4f", 0.4015, 0.5655, 0.2211], ["H", "4f", 0.459, 0.1149, 0.1467], ["Cd", "2a", 0, 0, 0], ["C", "4f", 0.2119, 0.1576, 0.5224], ["C", "4f", 0.2573, 0.0663, 0.4125], ["C", "4f", 0.3074, 0.1568, 0.3034], ["Cl", "2e", 0.1135, 0.25, 0.8499], ["Cl", "2e", 0.7607, 0.25, 0.0827]], "relaxed_in": "r²SCAN+rVV10", "starting_structure": "a measured one from the Crystallography Open Database"}, "ground_state": {"method": "r²SCAN+rVV10", "program": "dft", "energy_above_hull_meV_per_atom": 137, "magnetic_order": "none"}, "notes_on_the_results": {"notes": ["By Löwdin's projections, Cl1's p orbital along the axis of Vzz holds 1.97 electrons, and the two across it 1.87 each on average; Cl2's p orbital along the axis of Vzz holds 1.98 electrons, and the two across it 1.87 each on average. These counts move charge from anions to cations, so they compare only between sites with like neighbours, and to about 0.03 electron. In our tests an imbalance of under 0.2 electron followed the gradient poorly.", "Where the asymmetry is near 1, Vzz's sign and axis say little."]}, "run_times": {"this_property": ["r²SCAN+rVV10 single point with electric field gradients (38 atoms, 90 k-points): 21 s on 16 vCPUs (AMD EPYC).", "r²SCAN+rVV10 single point (38 atoms, 90 k-points): 17 s on 16 vCPUs (AMD EPYC).", "Together these used 10 vCPU-minutes."]}}